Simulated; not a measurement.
{"formula": "Cd3ZnTe4", "space_group": "I-42m", "property": "Seebeck coefficient against doping and temperature", "of": {"carriers": "electrons"}, "method": {"name": "Boltzmann equation at a constant relaxation time, on HSE06's bands with spin–orbit coupling, as our own script fitted them to its levels and r²SCAN's", "program": "The DFT code and BoltzTraP2 26.3.1"}, "notes": ["BoltzTraP2 interpolated the bands from 126 k-points that symmetry leaves distinct, and misses further points near the edges by about 1 meV.", "Each mass is that of one parabolic band with as many electrons and the same conductivity or Seebeck coefficient.", "The values without an axis are for grains of all orientations side by side.", "While one sign of carrier conducts, the coefficient depends on how the relaxation time changes with energy, and not on its length. The second set of values has scattering in proportion to the density of states, which in doped crystals missed measurements by more, nearly always falling short, and sometimes had the wrong sign.", "The highest power factor is sought among the dopings of 10¹⁷ to 10²¹ per cm³ that give the coefficient the carriers' own sign, and leave the Fermi level within 0.5 eV of the gap.", "Doping only moves the Fermi level in the static crystal's bands, which is crude at 10²¹ per cm³. Phonon drag and polarons are left out, and whether the crystal can be so doped or so heated isn't calculated.", "The remaining notes are on the crystal's structure and ground state.", "The gap in r²SCAN+rVV10 is typically 20 to 30% too narrow, by our tests.", "With spin–orbit coupling a gap in r²SCAN+rVV10 is usually too narrow, so it needn't be nearer the real one than the gap without."], "caution": "Some of these results are doubtful; see the notes after them.", "values": {"net_doping_per_cm3": [1e+18, 1e+19, 1e+20, 1e+21], "seebeck_coefficient_microvolt_per_K": {"300 K": [-210, -69, null, null], "600 K": [-298, -128, null, null], "900 K": [-355, -174, null, null]}, "seebeck_coefficient_with_scattering_by_density_of_states_microvolt_per_K": {"300 K": [-160, -37, null, null], "600 K": [-241, -78, null, null], "900 K": [-292, -114, null, null]}, "seebeck_coefficient_by_axis_microvolt_per_K": {"a": {"300 K": [-210, -69, null, null], "600 K": [-298, -128, null, null], "900 K": [-355, -174, null, null]}, "c": {"300 K": [-209, -69, null, null], "600 K": [-298, -128, null, null], "900 K": [-355, -173, null, null]}}, "conductivity_over_relaxation_time_1e18_per_ohm_m_s": {"300 K": [0.25, 2.2, null, null], "600 K": [0.23, 2.1, null, null], "900 K": [0.21, 2.0, null, null]}, "conductivity_over_relaxation_time_by_axis_1e18_per_ohm_m_s": {"a": {"300 K": [0.25, 2.2, null, null], "600 K": [0.23, 2.1, null, null], "900 K": [0.21, 2.0, null, null]}, "c": {"300 K": [0.25, 2.2, null, null], "600 K": [0.23, 2.1, null, null], "900 K": [0.21, 1.9, null, null]}}, "undoped_seebeck_coefficient_microvolt_per_K": {"900 K": -512}, "undoped_seebeck_coefficient_with_scattering_by_density_of_states_microvolt_per_K": {"900 K": -797}, "undoped_seebeck_coefficient_by_axis_microvolt_per_K": {"a": {"900 K": -517}, "c": {"900 K": -504}}, "undoped_conductivity_over_relaxation_time_1e18_per_ohm_m_s": {"900 K": 0.00057}, "undoped_conductivity_over_relaxation_time_by_axis_1e18_per_ohm_m_s": {"a": {"900 K": 0.00057}, "c": {"900 K": 0.00057}}, "undoped_carriers_of_each_sign_per_cm3": {"900 K": 2200000000000000.0}, "fermi_level_above_the_conduction_band_bottom_eV": {"300 K": [0.01, 0.15, null, null], "600 K": [-0.04, 0.13, null, null], "900 K": [-0.12, 0.09, null, null]}, "conductivity_mass_in_electron_masses": {"300 K": [0.11, 0.13, null, null], "600 K": [0.12, 0.13, null, null], "900 K": [0.13, 0.14, null, null]}, "seebeck_mass_in_electron_masses": {"300 K": [0.1, 0.11, null, null], "600 K": [0.11, 0.11, null, null], "900 K": [0.11, 0.12, null, null]}, "highest_power_factor_over_relaxation_time_1e10_W_per_m_K2_s": {"300 K": 1.3, "600 K": 3.4, "900 K": 6.2}, "doping_at_that_power_factor_per_cm3": {"300 K": 3e+18, "600 K": 9e+18, "900 K": 2e+19}, "seebeck_coefficient_at_that_power_factor_microvolt_per_K": {"300 K": -136, "600 K": -135, "900 K": -136}, "gap_of_these_bands_eV": 1.43}, "structure": {"cell": {"a": 6.409, "c": 12.79}, "sites": [["Cd", "2a", 0, 0, 0], ["Cd", "4d", 0, 0.5, 0.25], ["Zn", "2b", 0, 0, 0.5], ["Te", "8i", 0.2377, 0.2377, 0.3803]], "relaxed_in": "r²SCAN+rVV10", "starting_structure": "a calculated one from the Alexandria database"}, "ground_state": {"method": "r²SCAN+rVV10", "program": "dft", "energy_above_hull_meV_per_atom": 4, "magnetic_order": "none"}, "notes_on_the_results": {"notes": ["The bands are r²SCAN's, corrected by a fit to HSE06's own levels at 35 k-points. Near the edges the fit misses a point that is left out of it by about 1 meV, on average.", "The bands have a gap of 1.43 eV, against a gap of 1.07 eV in r²SCAN with spin–orbit coupling.", "Within 0.3 eV of their bottom, the conduction bands have minima at Γ (one valley).", "The undoped values hang on the gap, and the coefficient above all on the assumption that electrons and holes have the same relaxation time. At 900 K they hold only for a perfect crystal, since a real one's defects can outnumber so few carriers. At 900 K the coefficient can be tens of μV/K off, since the sums count no state over 18 kT from the Fermi level. At 300 and 600 K the gap is too wide for the sums to give them.", "A null Seebeck coefficient at one doping is where the Fermi level would lie over 0.5 eV beyond the gap, which wasn't calculated."], "on_the_method": {"known_error": "In our only tests with gaps over 1 eV in r²SCAN, on three oxides and TiCoSb, whose gaps reach 2.2 eV, it fell short of all 14 measured coefficients, typically by a third."}}, "run_times": {"this_property": ["r²SCAN single point, 2 runs (8 atoms): 5 s (32 k-points) and 12 s (147 k-points) on 4 vCPUs (Intel Xeon).", "r²SCAN single point with band energies, 2 runs (8 atoms, 32 k-points): 6 s (bands at 3 k-points) and 19 s (bands at 39 k-points) on 4 vCPUs.", "r²SCAN+SOC single point with band energies, 4 runs (8 atoms, 32 k-points): from 17 s (bands at 17 k-points) to 30 s (bands at 70 k-points) on 16 vCPUs (AMD EPYC), summing to 93 s.", "r²SCAN+SOC single point with band energies (8 atoms, 32 k-points, bands at 5 k-points): 19 s on 4 vCPUs (AMD EPYC).", "Gaussian-process model of a hybrid's correction to the bands, 3 runs: 1 to 2 s each on 4 vCPUs (AMD EPYC), summing to 4 s.", "HSE06+SOC single point with band energies, 2 runs (8 atoms, 16 k-points, light settings): 3.3 min (bands at 18 k-points) and 3.5 min (bands at 12 k-points) on 16 vCPUs (AMD EPYC).", "BoltzTraP2, band interpolation and Boltzmann transport (8 atoms, 10 bands, 126 irreducible k-points): 9 s on 4 vCPUs (AMD EPYC).", "BoltzTraP2, band interpolation and search for valleys (8 atoms, 10 bands, 126 irreducible k-points): 11 s on 4 vCPUs (AMD EPYC).", "Together these used 2.3 vCPU-hours."]}}